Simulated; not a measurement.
{"series": "Binding of C₃H₄N₂, to give M(III) with 2 × imidazole, at a net charge of +3", "what_changes": "the element M", "about": "These values are gathered from the members' own records, and the series may have further members that aren't given here. A pair of members is compared in the methods that have both. The methods disagree on it if two put it in opposite orders, each by more than any stated margin, and it's otherwise too close to tell if one is within that margin. Signs are counted likewise. A percentage is null where the mean size is within the margin. Agreement between methods doesn't show that they're right.", "quantities": [{"quantity": "log₁₀ K of binding, with 12 outer waters", "methods_and_checks": ["Single points in def2-TZVPD and SMD water, with any CCSD(T) in a local approximation (DLPNO) and near its basis limit, on B3LYP-D4's structures and vibrations of the lowest forms that a learned potential proposed, at 25 °C. Any CCSD(T) has ωB97M-V's outer waters. All methods share their arrangements, which scatter by about 6 kJ/mol a solute, so small differences between members may be chance. Against 553 binding constants that were measured, or follow from measured constants, ωB97M-V's values with 12 outer waters were 2.5 powers of ten off on average (50% of their mean size), with a mean error of +1.8. The other methods' average misses were: PBE0-D3(BJ) 3.3, r²SCAN-D4 2.9, CCSD(T) 2.5 (on 131). Between like-charged cases that differ only in the ion or the ligand, the 2741 changes were off by 67% of their measured mean size, and 92% of the 1754 of a power of ten or more had the right sign. Within one oxidation state, the 2708 changes were off by 67% of their measured mean size, and 92% of the 1736 of a power of ten or more had the right sign. The check of ωB97M-V, whose marks were 2 powers of ten, 50% and 85%, was missed."]}, {"quantity": "log₁₀ K of binding, with no outer waters", "methods_and_checks": ["Single points in def2-TZVPD and SMD water, with any CCSD(T) in a local approximation (DLPNO) and near its basis limit, on B3LYP-D4's structures and vibrations of the lowest forms that a learned potential proposed, at 25 °C. Each species' form was chosen by ωB97M-V, allowing for outer waters, and so needn't be its lowest without them, or in another method. Against 553 binding constants that were measured, or follow from measured constants, ωB97M-V's values with no outer waters were 9.3 powers of ten off on average (185% of their mean size), with a mean error of +9.3. Between like-charged cases that differ only in the ion or the ligand, the 2741 changes were off by 121% of their measured mean size, and 93% of the 1754 of a power of ten or more had the right sign. Within one oxidation state, the 2708 changes were off by 120% of their measured mean size, and 93% of the 1736 of a power of ten or more had the right sign. The check of ωB97M-V, whose marks were 2 powers of ten, 50% and 85%, was missed."], "members": [{"member": "Cr", "note": "[Cr(C₃H₄N₂)(H₂O)₅]³⁺ + C₃H₄N₂ ⇌ [Cr(C₃H₄N₂)₂(H₂O)₄]³⁺ + H₂O.", "ωB97M-V": 6.9, "PBE0-D3(BJ)": 7.5, "r²SCAN-D4": 7.0, "LC-ωPBE-D3(BJ)": 8.5}, {"member": "Fe", "note": "[Fe(C₃H₄N₂)(H₂O)₅]³⁺ + C₃H₄N₂ ⇌ [Fe(C₃H₄N₂)₂(H₂O)₄]³⁺ + H₂O.", "ωB97M-V": 6.0, "PBE0-D3(BJ)": 6.6, "r²SCAN-D4": 5.8, "LC-ωPBE-D3(BJ)": 7.3}, {"member": "Co", "note": "[Co(C₃H₄N₂)(H₂O)₅]³⁺ + C₃H₄N₂ ⇌ [Co(C₃H₄N₂)₂(H₂O)₄]³⁺ + H₂O. Its record lists a doubt.", "ωB97M-V": 10.4, "PBE0-D3(BJ)": 10.9, "r²SCAN-D4": 10.8, "LC-ωPBE-D3(BJ)": 12.5}, {"member": "Ga", "note": "[Ga(C₃H₄N₂)(H₂O)₅]³⁺ + C₃H₄N₂ ⇌ [Ga(C₃H₄N₂)₂(H₂O)₄]³⁺ + H₂O.", "ωB97M-V": 5.4, "PBE0-D3(BJ)": 5.8, "r²SCAN-D4": 5.1, "LC-ωPBE-D3(BJ)": 6.7}, {"member": "Ru", "note": "[Ru(C₃H₄N₂)(H₂O)₅]³⁺ + C₃H₄N₂ ⇌ [Ru(C₃H₄N₂)₂(H₂O)₄]³⁺ + H₂O.", "PBE0-D3(BJ)": 12.2, "r²SCAN-D4": 11.9, "LC-ωPBE-D3(BJ)": 12.4}, {"member": "In", "note": "[In(C₃H₄N₂)(H₂O)₅]³⁺ + C₃H₄N₂ ⇌ [In(C₃H₄N₂)₂(H₂O)₄]³⁺ + H₂O.", "ωB97M-V": 4.5, "PBE0-D3(BJ)": 5.0, "r²SCAN-D4": 4.3, "LC-ωPBE-D3(BJ)": 5.8}, {"member": "Au", "note": "[Au(C₃H₄N₂)(H₂O)₃]³⁺ + C₃H₄N₂ ⇌ [Au(C₃H₄N₂)₂(H₂O)₂]³⁺ + H₂O.", "ωB97M-V": 19.9, "PBE0-D3(BJ)": 20.9, "r²SCAN-D4": 19.8, "LC-ωPBE-D3(BJ)": 21.7, "CCSD(T)": 21.6}, {"member": "Bi", "note": "[Bi(C₃H₄N₂)(H₂O)₇]³⁺ + C₃H₄N₂ ⇌ [Bi(C₃H₄N₂)₂(H₂O)₆]³⁺ + H₂O.", "ωB97M-V": 2.4, "PBE0-D3(BJ)": 2.8, "r²SCAN-D4": 1.8, "LC-ωPBE-D3(BJ)": 3.6}]}, {"quantity": "the product's shortest bond from the centre to that ligand, in Å", "methods_and_checks": ["B3LYP-D4 in C-PCM water, with no outer waters. Each species' form was chosen by ωB97M-V, allowing for outer waters, and so needn't be its lowest without them, or in another method."], "members": [{"member": "Cr", "note": "In [Cr(C₃H₄N₂)₂(H₂O)₄]³⁺.", "B3LYP-D4": 2.009}, {"member": "Fe", "note": "In [Fe(C₃H₄N₂)₂(H₂O)₄]³⁺.", "B3LYP-D4": 2.038}, {"member": "Co", "note": "In [Co(C₃H₄N₂)₂(H₂O)₄]³⁺.", "B3LYP-D4": 1.898}, {"member": "Ga", "note": "In [Ga(C₃H₄N₂)₂(H₂O)₄]³⁺.", "B3LYP-D4": 1.994}, {"member": "Ru", "note": "In [Ru(C₃H₄N₂)₂(H₂O)₄]³⁺.", "B3LYP-D4": 2.004}, {"member": "In", "note": "In [In(C₃H₄N₂)₂(H₂O)₄]³⁺.", "B3LYP-D4": 2.164}, {"member": "Au", "note": "In [Au(C₃H₄N₂)₂(H₂O)₂]³⁺.", "B3LYP-D4": 1.977}, {"member": "Bi", "note": "In [Bi(C₃H₄N₂)₂(H₂O)₆]³⁺.", "B3LYP-D4": 2.369}]}]}